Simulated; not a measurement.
{"film": "amorphous Nb₂O₅", "guest": "Mg", "charge": "+2", "method": "Plane-wave PAW DFT in our DFT code, at Γ, in fixed periodic cells with one added atom of the guest. Many starts were proposed by a learned potential, and r²SCAN found every structure here, with a cutoff of 330 eV, coarse grids and a held total spin. Energies are single points at those structures, with a free spin and the program's search for lower electronic states, in r²SCAN, r²SCAN+rVV10 and PBEsol at 570 eV, and in HSE06 and DD-PBE0 at 510 eV. (The cutoffs are smooth, and the program's warnings quote their upper ends, 10% higher.) Another method may prefer another site, spin or path than r²SCAN's. DD-PBE0 is PBE0 with 1/ε∞ of exact exchange, here 0.21. A full shell with a wide gap was tested for a magnetic state only in r²SCAN. There is no spin–orbit coupling, and no thermal or zero-point term. A cell's highest filled and lowest empty Kohn–Sham levels are given where they lie at the guest, shifted for its images, which can put them outside the gap.", "cells": "The film is modelled by 6 periodic cells, with no surface, which were chosen from 8 for a low energy and a wide gap. First the learned potential PET-MAD-S 1.6 quenched them from the melt at a median rate of about 60 K/ps, with springs to keep hot anions from pairing. r²SCAN, in an earlier build of our DFT code, then aged each by keeping whichever of over 100 local disturbances lowered it, and r²SCAN+rVV10 relaxed it to zero stress. This record uses 2 of them.", "check_against_measurements": "This film and charge haven't been checked. In the method's main check, which it missed, singly charged ions' barriers in SiO₂ and As₂Se₃ were about a quarter too low. Six looser comparisons were from 56% too low to 31% too high, and four disputed or doubtful measurements were missed by factors of 2 to 9.", "known_errors": "Cells' barriers scatter by a median 21% of their mean. A missed chain leaves a barrier too high, and a missed site too low. Searched twice as hard from another seed, 11 barriers under 2.8 eV moved by a mean of 7% (37% at worst). Higher ones are usually too high: 11 moved by a mean of 12% (39% at worst), mostly downwards. The RPA, at r²SCAN's structures, differed from 113 full shells' barriers by a mean of 4%, and VASP's r²SCAN from 14 barriers by 1%. In cells four times as large, 9 barriers at charge +1 moved by a mean of 1.4%, and 3 other saddles weren't found again. Real films have rarer and deeper traps, and other defects, than a few small cells do.", "film_alone": {"atoms_in_a_cell": {"Nb": 30, "O": 75}, "density_g_per_cm3": 4.68, "r²SCAN_permittivity_at_Γ_as_a_median_of_three_cells": {"static": 28.26, "optical": 4.8}, "gap_at_Γ_eV": {"r²SCAN": 3.12, "r²SCAN+rVV10": 3.12, "PBEsol": 2.72, "HSE06": 4.12, "DD-PBE0": 4.53}}, "definitions": "A cell's barrier is the highest top on the lowest chain of hops found that takes the guest from its lowest site to a site at least 10 Å away, and counts from the lowest site. The search, in r²SCAN, pulled the guest from the low sites in many directions, ran elastic bands between some of them, converged the saddles that mattered, and relaxed to both sides of each. The other methods were run only at the first site and r²SCAN's one or two highest tops, so they can miss their own highest. It's that atom's own barrier, with no field and no other defect. The charge is the whole cell's, and the barrier has no correction for its images. The film's strain energy is that of its atoms as they stand, with the guest taken away, over the untouched film. Its lasting change compares the last site with the first, each emptied and relaxed. Two of the film's atoms count as bonded up to 0.33 Å over their covalent radii's sum, unless both are Si, Ge, B or P and they share two or more N, O or C neighbours. A bond is listed as broken or made only if their distance also changes by over 0.5 Å, and a metal's contacts with metals, Si or Ge aren't listed.", "this_charge's_mean_energy_over_the_stablest_at_mid-gap_eV": {"r²SCAN": 0.0, "HSE06": 0.0}, "mean_barrier_eV": {"r²SCAN": 1.63, "r²SCAN+rVV10": 1.64, "PBEsol": 1.44, "HSE06": 1.5, "DD-PBE0": 1.53}, "methods_spread_percent_of_r²SCAN's": 12, "methods_agree_on_the_cells'_order": true, "rates": {"about": "log₁₀ of the rate a second of such a move, from each method's mean barrier, with an assumed prefactor of 10¹³ a second, no field, and the film and the charge unchanged. An error of 0.2 eV is 1.5 powers of ten at 400 °C.", "100 °C": {"r²SCAN": -9.0, "r²SCAN+rVV10": -9.1, "PBEsol": -6.4, "HSE06": -7.3, "DD-PBE0": -7.7, "r²SCAN's_slowest_and_fastest_cells": [-11.1, -6.9]}, "400 °C": {"r²SCAN": 0.8, "r²SCAN+rVV10": 0.7, "PBEsol": 2.2, "HSE06": 1.8, "DD-PBE0": 1.5, "r²SCAN's_slowest_and_fastest_cells": [-0.3, 1.9]}}, "by_cell": {"cell 1": {"search": "211 pulls and 12 bands met 99 sites and 26 converged saddles, in 8,461 force calls, of which the last 4,177 gained little or nothing.", "barrier_eV": {"r²SCAN": 1.48, "r²SCAN+rVV10": 1.5, "PBEsol": 1.36, "HSE06": 1.23, "DD-PBE0": 1.28}, "r²SCAN": {"lowest_site": {"film's_bonds_changed": "none", "neighbours_Å": "O 2.06, O 2.12, O 2.12, O 2.16, O 2.16, O 2.28", "guest's_Bader_charge_e": 1.78, "cell's_moment_μB": 0, "film's_strain_energy_eV": 1.79, "atoms_within_3.6_Å_of_the_guest_xyz": "O 0.70 -1.64 1.03; O -0.34 1.56 1.39; O -2.12 -0.05 0.09; O 0.10 0.94 -1.94; O 1.96 0.83 0.41; O 0.52 -1.63 -1.50; O -1.59 2.63 -0.68; O 1.37 0.00 2.88; Nb 1.24 2.02 2.15; Nb 0.93 -0.41 -3.04; Nb -2.56 1.92 0.81; Nb 3.32 0.03 -0.48; O 2.54 0.13 -2.25; O -1.34 -0.92 -3.05; Nb 1.49 -3.14 -0.31; Nb -0.19 2.94 -1.91; O 2.92 -1.91 -0.50; Nb -3.19 -1.52 0.40"}, "highest_top": {"distance_from_the_lowest_site_Å": 8.4, "film's_bonds_changed_since_then": {"broken": {"Nb–O": 1}}, "neighbours_Å": "O 1.90, O 1.92, O 2.01, O 2.06", "guest's_Bader_charge_e": 1.77, "cell's_moment_μB": 0, "film's_strain_energy_eV": 2.25, "atoms_within_3.6_Å_of_the_guest_xyz": "O 1.11 0.22 -1.53; O -0.17 -1.73 0.81; O -1.37 0.51 1.37; O 0.43 1.97 0.44; O 1.25 -0.42 2.34; Nb -0.55 -0.86 2.66; Nb 0.71 2.43 -1.52; O -2.06 -2.24 -0.86; O -0.85 2.09 -2.33; Nb -1.12 2.26 2.17; Nb -0.65 -3.32 -0.10; O 2.76 2.01 -0.31"}, "hops": [{"top_eV": 1.09, "neighbours_at_the_top_Å": "O 2.00, O 2.01, O 2.04, O 2.63", "next_site_eV": 0.69, "neighbours_there_Å": "O 2.05, O 2.07, O 2.08, O 2.10, O 2.18", "guest_moves_Å": 4.3, "film's_largest_move_Å": 0.5, "lesser_sites_passed": 3}, {"top_eV": 1.31, "neighbours_at_the_top_Å": "O 1.88, O 1.92, O 2.01, O 2.06", "next_site_eV": 0.13, "neighbours_there_Å": "O 2.07, O 2.09, O 2.10, O 2.10, O 2.58", "guest_moves_Å": 3.8, "film's_largest_move_Å": 0.6}, {"top_eV": 1.25, "top_is": "the highest point of a pull or a band, as no saddle converged", "neighbours_at_the_top_Å": "O 2.13, O 2.14, O 2.16, O 2.24", "next_site_eV": 0.95, "neighbours_there_Å": "O 2.03, O 2.03, O 2.13, O 2.19, O 2.21", "guest_moves_Å": 3.2, "film's_largest_move_Å": 0.6, "lesser_sites_passed": 1}, {"top_eV": 1.28, "neighbours_at_the_top_Å": "O 1.93, O 1.96, O 2.04, O 2.19, O 2.41", "next_site_eV": 0.94, "neighbours_there_Å": "O 1.95, O 1.98, O 2.11, O 2.17, O 2.38", "guest_moves_Å": 0.7, "film's_largest_move_Å": 1.3}, {"top_eV": 1.48, "neighbours_at_the_top_Å": "O 1.90, O 1.92, O 2.01, O 2.06", "next_site_eV": 0.83, "neighbours_there_Å": "O 2.01, O 2.03, O 2.06, O 2.10, O 2.29", "guest_moves_Å": 2.8, "film's_largest_move_Å": 1.1, "lesser_sites_passed": 1}, {"top_eV": 1.15, "neighbours_at_the_top_Å": "O 2.06, O 2.09, O 2.14, O 2.27, O 2.42, O 2.65", "next_site_eV": 0.54, "neighbours_there_Å": "O 1.97, O 1.99, O 2.00, O 2.03, O 2.20", "guest_moves_Å": 1.6, "film's_largest_move_Å": 0.8, "lesser_sites_passed": 1}], "film's_bonds_changed_at_the_end": {"broken": {"Nb–O": 4}, "made": {"Nb–O": 1}}, "lasting_change_in_the_film_eV": 0.0}}, "cell 2": {"search": "9 paths that a learned potential proposed, 459 pulls and 13 bands met 155 sites and 57 converged saddles, in 14,555 force calls, of which the last 4,064 gained little or nothing.", "barrier_eV": {"r²SCAN": 1.78, "r²SCAN+rVV10": 1.78, "PBEsol": 1.52, "HSE06": 1.77, "DD-PBE0": 1.77}, "r²SCAN": {"lowest_site": {"film's_bonds_changed": {"broken": {"Nb–O": 5}, "made": {"Nb–O": 5}}, "neighbours_Å": "O 2.04, O 2.05, O 2.12, O 2.14, O 2.21, O 2.37", "guest's_Bader_charge_e": 1.78, "cell's_moment_μB": 0, "film's_strain_energy_eV": 0.96, "atoms_within_3.6_Å_of_the_guest_xyz": "O -0.83 0.60 1.76; O 1.52 -0.30 1.35; O 0.66 1.55 -1.28; O -1.24 -1.74 0.03; O -1.44 0.22 -1.66; O 0.80 -1.56 -1.60; Nb -0.99 -1.91 -2.02; O 1.03 2.66 1.35; Nb 0.68 -0.37 3.14; Nb -0.52 1.51 -2.94; O -0.41 -1.98 2.71; Nb 1.55 3.01 -0.44; Nb -1.21 -3.11 1.28"}, "highest_top": {"distance_from_the_lowest_site_Å": 9.3, "film's_bonds_changed_since_then": {"broken": {"Nb–O": 1}, "made": {"Nb–O": 2}}, "neighbours_Å": "O 1.97, O 2.00, O 2.03, O 2.17, O 2.42", "guest's_Bader_charge_e": 1.77, "cell's_moment_μB": 0, "film's_strain_energy_eV": 1.59, "atoms_within_3.6_Å_of_the_guest_xyz": "O -1.76 0.70 0.54; O 1.81 0.20 -0.83; O 0.71 1.64 0.95; O -1.04 -1.66 0.93; O 0.58 -1.91 -1.37; O -0.29 0.46 -2.73; O 1.45 -1.99 1.39; Nb 0.21 -2.82 0.16; O -1.03 2.54 -1.00; Nb -1.07 2.55 1.07; Nb 1.55 -0.34 -2.63; Nb -2.92 -0.80 0.76; Nb 2.61 1.69 0.39; O -2.57 -1.54 -1.18"}, "hops": [{"top_eV": 1.39, "neighbours_at_the_top_Å": "O 1.93, O 1.93, O 1.96, O 2.36", "next_site_eV": 0.54, "neighbours_there_Å": "O 2.06, O 2.07, O 2.07, O 2.07, O 2.09, O 2.12", "guest_moves_Å": 4.3, "film's_largest_move_Å": 0.4, "lesser_sites_passed": 2}, {"top_eV": 1.65, "neighbours_at_the_top_Å": "O 1.92, O 1.94, O 1.95, O 1.96, O 2.58", "next_site_eV": 0.53, "neighbours_there_Å": "O 2.00, O 2.08, O 2.11, O 2.12, O 2.17, O 2.31", "guest_moves_Å": 3.5, "film's_largest_move_Å": 0.6, "lesser_sites_passed": 1}, {"top_eV": 0.85, "neighbours_at_the_top_Å": "O 1.92, O 2.01, O 2.03, O 2.12, O 2.48", "next_site_eV": 0.36, "neighbours_there_Å": "O 2.02, O 2.02, O 2.10, O 2.17, O 2.47", "guest_moves_Å": 2.6, "film's_largest_move_Å": 0.8, "lesser_sites_passed": 2}, {"top_eV": 1.24, "neighbours_at_the_top_Å": "O 1.98, O 2.00, O 2.02, O 2.64", "next_site_eV": 0.97, "neighbours_there_Å": "O 2.00, O 2.07, O 2.11, O 2.11, O 2.15", "guest_moves_Å": 2.1, "film's_largest_move_Å": 0.7}, {"top_eV": 1.25, "neighbours_at_the_top_Å": "O 1.94, O 1.99, O 2.05, O 2.06, O 2.65", "next_site_eV": 0.92, "neighbours_there_Å": "O 2.04, O 2.07, O 2.07, O 2.09, O 2.17, O 2.17", "guest_moves_Å": 2.5, "film's_largest_move_Å": 0.5, "lesser_sites_passed": 1}, {"top_eV": 1.78, "neighbours_at_the_top_Å": "O 1.97, O 2.00, O 2.03, O 2.17, O 2.42", "next_site_eV": 1.32, "neighbours_there_Å": "O 2.00, O 2.02, O 2.03, O 2.09, O 2.15", "guest_moves_Å": 4.7, "film's_largest_move_Å": 0.9, "lesser_sites_passed": 7}], "film's_bonds_changed_at_the_end": {"made": {"Nb–O": 2}}, "lasting_change_in_the_film_eV": 0.04}}}, "run_times": ["further relaxations at one charge, in r²SCAN at the searches' cutoff, in our DFT code, 2 runs (106 atoms): 1,232 to 1,355 s each on 8 vCPUs (AMD EPYC).", "a stretch of the search for hops, in r²SCAN at the searches' cutoff, in our DFT code, 7 runs (106 atoms): 749 to 7,519 s each on 16 vCPUs (AMD EPYC, AMD EPYC 9755, Intel Xeon, Intel Xeon Platinum 8488C).", "bands that could complete a lower chain, in r²SCAN at the searches' cutoff, in our DFT code, 2 runs (106 atoms): 29 to 44 s each on one H100.", "single points in r²SCAN, with the search for lower states, in our DFT code, 8 runs (105 to 106 atoms): 77 to 2,105 s each on 8 vCPUs (AMD EPYC 9755, Intel Xeon).", "single points in r²SCAN, then r²SCAN+rVV10, then PBEsol, with the search for lower states, in our DFT code, 6 runs (106 atoms): 106 to 663 s each on 8 vCPUs (AMD EPYC, AMD EPYC 9755, Intel Xeon).", "single points in HSE06, then DD-PBE0, with the search for lower states, in our DFT code, 6 runs (106 atoms): 15 to 20 s each on one H100.", "relaxations of the film with the guest taken out, in r²SCAN at the searches' cutoff, in our DFT code, 2 runs (105 atoms): 263 to 932 s each on 4 vCPUs (AMD EPYC 9755, Intel Xeon).", "searches for saddles and their ends with a learned potential, and not DFT, 2 runs (106 atoms): 380 to 507 s each on one shared H100.", "saddles from proposed paths, in r²SCAN at the searches' cutoff, in our DFT code (106 atoms): 2,114 s on 8 vCPUs (AMD EPYC 9755)."]}